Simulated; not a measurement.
{"formula": "Cd2TeSe", "space_group": "P-4m2", "property": "core-level binding energy in X-ray photoemission", "of": {"line": "Se 3d5/2"}, "method": {"name": "HSE06 without the valence electrons' spin–orbit coupling, with a core electron taken out of one atom in a supercell of 32 atoms, and the valence electrons relaxed (ΔSCF)", "program": "dft", "known_error": "In our tests without moments, this calculation in HSE06 put 15 measured lines of elements past Ti too low by 0.4 to 2.8 eV, so only differences between one element's crystals should be set against measurements."}, "notes": ["The hole leaves the supercell charged. The DFT code adds 0.29 eV for its periodic images, with the electrons' permittivity of 7.1 that it gives in r²SCAN.", "Counted from the valence band's top, an energy tells as much of that top as of the atom's charge, and a spectrum that is counted from the Fermi level would lie higher.", "If the valence band's top is mainly of the p states of Te, spin–orbit coupling would raise it, and the energy with it, by tenths of an eV.", "The energies are the calculation's own, with no measured line to set their scale. In the supercell, the DFT code's search for a lower state of the electrons was off. Satellites, vibrations and surfaces are left out.", "The remaining notes are on the crystal's structure and ground state.", "Without spin–orbit coupling, a narrow gap in r²SCAN+rVV10 of a compound of Sb, Te, Hg or Tl can be too wide as well as too narrow.", "With spin–orbit coupling a gap in r²SCAN+rVV10 is usually too narrow, so it needn't be nearer the real one than the gap without."], "values": {"binding_energy_from_the_valence_band_top_eV": 52.52, "counted_from": "the valence band's top"}, "structure": {"cell": {"a": 4.47, "c": 6.284}, "sites": [["Cd", "2g", 0, 0.5, 0.2679], ["Te", "1a", 0, 0, 0], ["Se", "1c", 0.5, 0.5, 0.5]], "relaxed_in": "r²SCAN+rVV10", "starting_structure": "a calculated one from the Materials Project"}, "ground_state": {"method": "r²SCAN+rVV10", "program": "dft", "energy_above_hull_meV_per_atom": 15, "magnetic_order": "none"}, "notes_on_the_results": {"notes": ["The same calculation in plain r²SCAN gives 53.76 eV. Part of that difference is the core's own, and alike in all of the element's crystals."]}, "run_times": {"this_property": ["HSE06 single point (4 atoms, 64 k-points): 14 s on 16 vCPUs (AMD EPYC).", "r²SCAN DFPT permittivity and Born charges with their ground state (4 atoms, 256 k-points, 864-point k-mesh for the density and further k-points of its own for the field's response): 53 s on 4 vCPUs (AMD EPYC).", "pydefect, image-charge correction: 2 s on 4 vCPUs (AMD EPYC).", "HSE06 ΔSCF core-level binding energy from a ground state and a spin-polarised core-hole run (32 atoms, 2×2×2 k-mesh): 12 min on 32 vCPUs (AMD EPYC).", "r²SCAN+rVV10 single point (4 atoms, 64 k-points): 6 s on 4 vCPUs (AMD EPYC).", "r²SCAN single point (4 atoms, 64 k-points): 7 s on 4 vCPUs (AMD EPYC).", "r²SCAN ΔSCF core-level binding energy from a ground state and a spin-polarised core-hole run (32 atoms, 2×2×2 k-mesh): 48 s on 16 vCPUs (AMD EPYC).", "Together these used 6.5 vCPU-hours."]}}